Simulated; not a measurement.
{"formula": "CdGa4As4S", "space_group": "R3m", "property": "point defect", "of": {"defect": "Li on Cd's site"}, "method": {"name": "HSE06 supercell at one k-point, with the atoms held where r²SCAN left them after a search in PBEsol, and corrected for its size", "program": "VASP 6.6.1, with our DFT code for the band gap and the permittivities, and pydefect 0.10.1 for the correction", "known_error": "Only two deep acceptors' levels were checked, which were 0.06 and 0.13 eV deeper than measured."}, "notes": ["Charges from +1 to −1 were calculated, in a supercell of 70 atoms whose images lie 10.6 Å apart. There, at one mean-value k-point, away from Γ, VASP relaxed eight defect structures with PBEsol, and then, with r²SCAN, the best at each charge that the defect held. A relaxation stops, often at its first step in the second functional, once it is predicted to gain under 4 meV more in the first or 8 meV in the second, and that gain is counted. One that runs out of steps may have up to 50 meV left. The size correction (after Kumagai and Oba) uses a static permittivity of 12.7 to 13.0 by axis.", "Only the nearest neighbours are listed, so longer bonds may be left out."], "caution": "Some of these results are doubtful; see the notes after them.", "values": {"host_band_gap_eV": 1.24, "stable_charges": [0, -1], "transition_levels": [{"charges": "0/-1", "above_valence_band_eV": null, "below_conduction_band_eV": null}]}, "structure": {"cell": {"a": 4.02, "c": 49.762}, "sites": [["Cd", "3a", 0, 0, 0], ["Ga", "3a", 0, 0, 0.1997], ["Ga", "3a", 0, 0, 0.4016], ["Ga", "3a", 0, 0, 0.5984], ["Ga", "3a", 0, 0, 0.8006], ["As", "3a", 0, 0, 0.0521], ["As", "3a", 0, 0, 0.2492], ["As", "3a", 0, 0, 0.4512], ["As", "3a", 0, 0, 0.8502], ["S", "3a", 0, 0, 0.6447]], "relaxed_in": "r²SCAN", "starting_structure": "a calculated one from the Materials Project"}, "ground_state": {"method": "r²SCAN", "program": "our DFT code", "energy_above_hull_meV_per_atom": 7, "magnetic_order": "none"}, "notes_on_the_results": {"notes": ["VASP then ran HSE06 on two of the defect's structures and on the perfect cell, with the atoms held. Those are the states that were stable in r²SCAN or might become so, and the hybrid hasn't tested any other charge. The valence-band top is the perfect cell's highest level, moved by r²SCAN's step from its k-point to the true top, and the gap of 1.2 eV is HSE06's by our DFT code.", "A carrier is widely spread in the hybrid. In so small a cell its exchange with itself and the size correction then make its level too deep, so that isn't settled. In our tests such acceptors came out 0.15 to 0.35 eV deeper than measured.", "As the Fermi level rises through the gap, the defect's charge goes from 0 to −1. (0/−1) isn't settled, and came out 0.06 eV above the valence-band top and 1.17 eV below the conduction-band bottom. No positive state was found to be stable in the gap.", "Counting from the valence-band top, the study from r²SCAN's energies, in the same gap, has (0/−1) shallow, about 0.036 eV from the valence-band top by a hydrogen-like model.", "At a charge of −1, it has 3 S at 2.39 to 2.42 Å and 1 As at 2.59 Å, where Cd had 3 S at 2.56 Å and 1 As at 2.59 Å. At a charge of 0, with one unpaired electron and 53% of the atoms' spin on seven As, it has 3 S at 2.39 Å and 1 As at 2.62 Å, where Cd had 3 S at 2.56 Å and 1 As at 2.59 Å.", "At a charge of 0 a carrier has a wide orbital, which in so small a cell gains up to 0.08 eV too much by exchange with itself, so it may be bound that much less.", "The remaining notes are on the crystal's structure and ground state.", "At its size, the gap in r²SCAN is typically 20 to 40% too narrow, by our tests, and can be under half the real one."]}, "run_times": {"this_property": ["Our DFT code, r²SCAN single point (10 atoms, 49 k-points): 11 s on 4 vCPUs (AMD EPYC).", "Our DFT code, HSE06 single point (10 atoms, 100 k-points): 47 min on 16 vCPUs (AMD EPYC).", "Our DFT code, r²SCAN single point with band energies (10 atoms, 100 k-points, bands at 4 k-points): 13 s on 4 vCPUs (AMD EPYC).", "Our DFT code, r²SCAN DFPT Γ-point phonons, permittivity and Born charges with their ground state (10 atoms, 121 k-points, 484-point k-mesh for the density and further k-points of its own for the field's response): 3.7 min on 16 vCPUs (AMD EPYC).", "pydefect, finite-size charge corrections, 8 runs: 2 to 3 s each on 4 vCPUs, summing to 21 s.", "Its runs, timed or not, include those on the perfect crystal, and the semilocal search for the defect's structures."]}}